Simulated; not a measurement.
{"material": "amorphous As₂₂Sb₂₁Ge₂₀Te₃₇", "family": "selector and phase-change alloys", "design": {"base": "Te", "second": "As", "second_percent": 22, "third": "Ge", "third_percent": 20, "fourth": "Sb", "fourth_percent": 21}, "nominal_atomic_percent": {"As": 22.0, "Ge": 20.0, "Sb": 21.0, "Te": 37.0}, "method": "One cell of this glass, which learned potentials quenched from the melt and DFT then relaxed. One cell's values scatter about the glass's. The melts were cooled under a load, which was chosen to bring six trial glasses near their measured densities. So fast a quench leaves more disorder than a real glass has, and the composition may really crystallise or unmix. VASP then calculated the cells in r²SCAN+rVV10 at one k-point, without spin. A cell counts as relaxed if no force is over 0.15 eV/Å. A learned potential proposes how the ions follow a strain or a field, and directions in which it slides are pinned. That can leave one cell's modulus a fifth too high. The moduli are Voigt's averages, an upper bound. Neighbours are counted within 0.4 Å of the sum of their covalent radii but not across four-membered rings, and their means are over the atoms. The mean bond length averages each kind of bond's median. The formation energy is from the elements' crystals and molecules, whose runs had their own cutoff and k-meshes, with no correction. The electrons' responses are plain r²SCAN's. The spectrum is of independent electrons on a finer mesh, with the empty bands raised by HSE06's shift. Tauc's line is fitted where α is 100,000 to 400,000 per cm. The index is at 1550 nm, from that spectrum alone. The index leaves out the defects' absorption, below the Tauc gap or under 0.25 eV in r²SCAN. A nearly gapless cell's index can be a fifth from the others'.", "check_against_measurements": {"summary": "Against measurements on chalcogenide films and glasses, this method's mean error, and its root-mean-square error in a change, were: density 3% low and 4% (32 cases, and 1 with no value); Young's modulus 14% low and 20% (32 cases); index 7% high and 11% (18 cases); dielectric constant κ 4% high and 24% (8 cases, and 2 with no value); Tauc gap 22% low and 29% (27 cases). Over amorphous materials of all sorts, they were 1% high and 2% for 50 bond lengths, and 1% high and 13% for 53 coordination numbers. Between like materials the Tauc gap did no better than predicting no change. There were too few cases to judge dielectric constant κ. No formation energy or thermal conductivity was compared.", "properties": {"density": {"bar": "met", "least_change_taken_as_resolved": "10%"}, "Young's modulus": {"bar": "missed, with an error in a change of 20%, against a bar of 13% and 44% for predicting no change", "least_change_taken_as_resolved": "22%"}, "refractive index": {"bar": "missed, with an error in a change of 11%, against a bar of 3.5% and 22% for predicting no change", "least_change_taken_as_resolved": "13%"}, "mean bond length": {"bar": "missed, with an error in a change of 2.7% among films, against a bar of 2% and 22% for predicting no change", "least_change_taken_as_resolved": "4%"}, "mean coordination number": {"bar": "missed, with an error in a change of 13% (15% among films), against a bar of 10% and 69% for predicting no change", "least_change_taken_as_resolved": "17%"}}, "failed": {"Tauc gap, between like materials": "an error in a change of 29%, against a bar of 9% and 24% for predicting no change"}}, "atoms_in_the_cell": {"As": 23, "Ge": 20, "Sb": 21, "Te": 38}, "density_g_per_cm3": 5.526, "youngs_modulus_gpa": 28.684, "mean_coordination": 2.863, "mean_bond_length_angstrom": 2.677, "formation_energy_ev_per_atom": 0.052, "bulk_modulus_gpa": 20.747, "shear_modulus_gpa": 11.296, "failures": [], "structure_from_the_learned_potential": {"cubic_cell_side_angstrom": 14.675, "positions_angstrom": {"As": [[9.288, 8.846, 11.173], [5.52, 10.606, 3.859], [6.927, 11.954, 2.34], [10.086, 6.544, 11.397], [11.885, 2.534, 7.867], [2.395, 5.056, 8.381], [5.908, 1.15, 3.93], [10.095, 4.211, 7.875], [6.008, 3.603, 3.98], [7.903, 3.667, 5.541], [3.95, 8.585, 6.376], [10.86, 14.437, 10.154], [3.504, 0.782, 8.886], [7.573, 7.494, 5.617], [1.182, 8.539, 9.285], [7.992, 8.381, 1.446], [7.98, 1.143, 7.716], [2.506, 2.742, 2.175], [9.772, 14.374, 0.127], [2.692, 11.52, 7.316], [12.162, 7.226, 12.528], [0.361, 6.456, 8.183], [11.504, 6.773, 0.149]], "Ge": [[7.522, 9.135, 3.769], [10.51, 9.622, 9.185], [2.627, 12.359, 4.909], [8.448, 2.988, 9.298], [3.608, 8.247, 8.848], [5.608, 13.568, 1.058], [10.421, 8.782, 1.09], [5.216, 6.736, 5.346], [7.003, 8.183, 10.536], [3.51, 0.907, 3.396], [8.732, 5.678, 4.453], [10.377, 0.557, 7.867], [6.199, 4.068, 9.929], [11.963, 0.766, 14.477], [3.79, 0.865, 11.321], [2.08, 13.397, 8.786], [4.143, 9.159, 2.43], [12.385, 9.675, 12.559], [6.204, 1.234, 1.502], [11.212, 5.91, 9.268]], "Sb": [[6.891, 10.084, 14.121], [1.416, 2.679, 9.296], [6.566, 10.244, 7.442], [8.016, 13.188, 4.473], [0.374, 10.212, 7.264], [2.597, 13.779, 12.943], [6.6, 14.231, 9.364], [0.191, 2.64, 0.085], [1.457, 8.067, 5.528], [0.332, 5.773, 13.343], [14.011, 7.421, 0.922], [12.538, 2.777, 5.249], [5.2, 10.137, 9.973], [9.11, 11.503, 7.906], [10.519, 3.613, 2.261], [0.378, 0.841, 12.421], [2.103, 7.672, 12.191], [13.928, 14.551, 5.741], [12.821, 11.766, 1.192], [3.779, 6.06, 10.39], [1.84, 4.879, 3.845]], "Te": [[6.338, 1.228, 11.779], [13.516, 0.915, 1.897], [12.193, 9.451, 2.912], [4.563, 3.083, 0.536], [6.426, 12.877, 13.387], [3.088, 13.603, 1.714], [1.919, 11.958, 10.945], [4.135, 9.974, 14.663], [14.068, 4.879, 2.406], [2.857, 6.126, 14.505], [10.571, 13.59, 2.497], [6.886, 4.415, 12.491], [8.32, 5.327, 1.864], [11.404, 7.845, 7.533], [9.444, 1.95, 4.326], [14.236, 14.039, 8.492], [5.87, 12.812, 6.531], [10.578, 10.893, 14.122], [13.052, 13.548, 13.098], [6.264, 7.132, 12.826], [2.633, 3.16, 11.85], [9.361, 10.7, 4.847], [8.47, 1.97, 0.426], [2.453, 0.319, 5.645], [13.64, 5.112, 9.993], [14.579, 12.182, 4.331], [11.286, 13.459, 6.201], [1.615, 9.4, 3.013], [8.826, 12.773, 10.586], [12.363, 3.111, 13.396], [9.873, 1.897, 11.261], [14.553, 10.088, 13.928], [7.273, 6.311, 8.76], [4.481, 4.295, 6.05], [4.791, 6.639, 2.734], [12.565, 10.858, 10.263], [11.359, 5.548, 4.39], [0.479, 3.614, 6.032]]}}, "structure_relaxed_by_dft": {"cubic_cell_side_angstrom": 14.705, "positions_angstrom": {"As": [[9.391, 8.834, 11.232], [5.453, 10.444, 3.662], [6.724, 11.965, 2.186], [10.155, 6.529, 11.379], [11.932, 2.326, 8.032], [2.446, 5.12, 8.358], [5.9, 1.07, 3.929], [10.168, 4.058, 7.838], [6.013, 3.537, 4.039], [7.895, 3.63, 5.638], [3.9, 8.596, 6.336], [10.721, 14.147, 10.188], [3.481, 0.884, 8.948], [7.497, 7.45, 5.607], [1.205, 8.596, 9.323], [8.172, 8.295, 1.418], [7.949, 1.131, 7.734], [2.433, 2.747, 2.156], [9.667, 14.228, 0.148], [2.746, 11.603, 7.602], [12.288, 7.195, 12.531], [0.373, 6.477, 8.218], [11.663, 6.775, 0.136]], "Ge": [[7.466, 9.027, 3.698], [10.602, 9.621, 9.241], [2.973, 12.484, 5.223], [8.531, 2.91, 9.371], [3.617, 8.246, 8.817], [5.387, 13.68, 0.935], [10.612, 8.787, 1.134], [5.144, 6.694, 5.395], [7.1, 8.241, 10.496], [3.482, 0.93, 3.42], [8.652, 5.64, 4.441], [10.326, 0.381, 7.91], [6.261, 4.064, 10.06], [11.838, 0.7, 14.421], [3.77, 1.1, 11.376], [2.033, 13.531, 8.936], [4.081, 9.048, 2.05], [12.651, 9.654, 12.559], [6.174, 1.228, 1.494], [11.229, 5.849, 9.209]], "Sb": [[7.415, 10.455, 0.011], [1.392, 2.785, 9.303], [6.526, 10.216, 7.344], [8.228, 13.106, 4.243], [0.425, 10.293, 7.332], [2.22, 14.341, 12.979], [6.405, 14.269, 9.298], [14.571, 2.807, 14.699], [1.383, 8.115, 5.585], [0.357, 5.849, 13.22], [14.227, 7.357, 0.882], [12.724, 2.43, 5.426], [5.25, 10.155, 9.904], [9.077, 11.425, 7.933], [10.784, 3.691, 2.533], [0.054, 1.303, 12.124], [2.21, 7.766, 12.215], [13.923, 14.405, 5.688], [13.073, 11.718, 1.213], [3.846, 6.06, 10.391], [1.973, 4.841, 3.95]], "Te": [[6.356, 1.184, 11.808], [13.515, 0.813, 1.746], [12.388, 9.539, 2.933], [4.539, 3.099, 0.572], [5.549, 12.938, 13.169], [3.002, 13.53, 1.923], [1.81, 12.254, 11.193], [4.598, 10.362, 14.272], [14.119, 5.023, 2.579], [2.89, 6.193, 14.517], [10.64, 13.564, 2.476], [7.012, 4.606, 12.604], [8.363, 5.01, 1.888], [11.463, 7.858, 7.548], [9.455, 1.934, 4.43], [14.229, 14.19, 8.506], [5.973, 12.832, 6.462], [10.865, 10.878, 14.142], [13.064, 13.777, 12.816], [6.256, 7.276, 12.796], [2.597, 3.392, 11.891], [9.314, 10.556, 4.814], [8.495, 1.853, 0.497], [2.398, 0.425, 5.711], [13.66, 5.055, 9.982], [0.299, 12.041, 4.184], [11.277, 13.294, 6.184], [1.573, 9.521, 3.071], [8.536, 12.646, 10.54], [11.894, 3.272, 13.804], [9.96, 1.659, 11.263], [0.1, 10.205, 13.946], [7.442, 6.274, 8.847], [4.446, 4.217, 6.108], [4.671, 6.535, 2.812], [12.675, 10.9, 10.28], [11.232, 5.872, 4.361], [0.441, 3.625, 6.156]]}}, "run_times": ["melt and quench on a learned NEP in LAMMPS, and an anneal on PET-MAD-S 1.6, 6 runs (98 to 102 atoms): 815 to 1,199 s each on 4 vCPUs (AMD EPYC).", "r²SCAN+rVV10 relaxation in VASP, 6 runs (98 to 102 atoms): 616 to 2,120 s each on 16 vCPUs (AMD EPYC, Intel Xeon).", "r²SCAN response to a field in VASP, 3 runs (98 to 102 atoms): 2,691 to 4,891 s each on 16 vCPUs (AMD EPYC, Intel Xeon).", "r²SCAN+rVV10 force constants in VASP, 3 runs (98 to 102 atoms): 586 to 947 s each on 16 vCPUs (AMD EPYC).", "r²SCAN+rVV10 elastic constants in VASP, 6 runs (98 to 102 atoms): 752 to 1,114 s each on 16 vCPUs (AMD EPYC, Intel Xeon).", "HSE06 levels in VASP, 4 runs (98 to 102 atoms): 196 to 334 s each on 16 vCPUs (AMD EPYC, Intel Xeon).", "r²SCAN optical spectrum in VASP, 4 runs (98 to 102 atoms): 450 to 781 s each on 16 vCPUs (AMD EPYC).", "r²SCAN response to a field in VASP, with no result: 105 s on 16 vCPUs (AMD EPYC)."]}